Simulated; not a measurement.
{"formula": "NH4Fe(HPO3)2", "space_group": "P6_3mc", "property": "orbital make-up of the electronic states", "method": {"name": "r²SCAN+U+rVV10 (U = 2.5 eV on Fe), with Löwdin's projections of the states", "program": "our DFT code", "known_error": "In our tests on eleven compounds of Cr to Ni, VASP's U, which acts on other orbitals than our DFT code's, gave the d states 1 to 9 points more of the valence edge, in one made the lowest empty state another band's, and moved the d states' centre up by up to 0.4 eV and the anion's p down by up to 0.6 in the five where those were compared, while another choice of orbitals often changes a share by 10 to 60% of itself."}, "notes": ["Our DFT code projects the states on free atoms' orbitals, made orthogonal by Löwdin's method, and our own script averages over energy, so counts and shares are approximate.", "A shell's centre is the mean energy of the middle 80% of its filled states, over all its element's atoms, and its marks are the means around their 10% and 90% points. Its count includes its share of the bonds, so a formally empty shell has one too.", "What a shell has below the lowest energy that is counted, as in the 2s bands of N, O and F, is left out, so its count can be short.", "Energies are from the valence-band top, and states are counted down to −12 eV. A shell may have gaps between its marks, so its centre is a mean and needn't be a level. Weight in a distant band can pull a mark far out, and the centre too.", "The U lowers the filled states of the shell that it acts on and raises the empty ones, so these figures depend on its size.", "The shares of the highest filled and the lowest empty state are means over any states that are degenerate with them. Those within 0.3 eV can differ, since a flatter band nearby can outweigh that state.", "The rest of the states lies in shells that aren't named, such as most elements' outer s, or in no orbital, as between the atoms. Most metals' empty p shells aren't projected on, so their neighbours' counts and shares take in part of that weight.", "The remaining notes are on the crystal's structure and ground state.", "In our tests on oxides, the gap in r²SCAN with a U missed measured ones by 0.5 eV on average, and was about as often too wide as too narrow.", "r²SCAN+U+rVV10 can choose the wrong magnetic order, or give one to a crystal that really has none."], "structure": {"cell": {"a": 5.338, "c": 12.665}, "sites": [["N", "2b", "1/3", "2/3", 0], ["H", "2a", 0, 0, 0.2393], ["H", "2b", "1/3", "2/3", 0.0807], ["H", "2b", "1/3", "2/3", 0.5599], ["H", "6c", 0.2295, 0.7705, 0.972], ["Fe", "2b", "1/3", "2/3", 0.2965], ["P", "2a", 0, 0, 0.3491], ["P", "2b", "1/3", "2/3", 0.6705], ["O", "6c", 0.1566, 0.8434, 0.3893], ["O", "6c", 0.4921, 0.5079, 0.703]], "relaxed_in": "r²SCAN+U+rVV10 (U = 2.5 eV on Fe)", "starting_structure": "a calculated one from the Materials Cloud three-dimensional crystals database, as copied in the data set Massive Atomic Diversity"}, "values": {"filled_shells": {"N 2p": {"electrons_per_atom": 4.2, "centre_eV": -7.44, "lower_mark_eV": -7.7, "upper_mark_eV": -5.9}, "H 1s": {"electrons_per_atom": 0.6, "centre_eV": -5.8, "lower_mark_eV": -8.1, "upper_mark_eV": -1.2}, "Fe 3d": {"electrons_per_atom": 5.6, "centre_eV": -5.9, "lower_mark_eV": -7.8, "upper_mark_eV": -2.1}, "P 3p": {"electrons_per_atom": 1.5, "centre_eV": -5.38, "lower_mark_eV": -7.6, "upper_mark_eV": -2.7}, "O 2p": {"electrons_per_atom": 5.1, "centre_eV": -2.83, "lower_mark_eV": -6.7, "upper_mark_eV": -0.7}}, "shares_within_0.3_eV_of_the_valence_band_top_percent": {"O 2p": 98, "Fe 3d": 1, "the rest": 1}, "shares_within_0.3_eV_of_the_conduction_band_bottom_percent": {"Fe 3d": 90, "O 2p": 7, "P 3p": 1, "the rest": 1}, "shares_of_the_highest_filled_state_percent": {"O 2p": 99}, "shares_of_the_lowest_empty_state_percent": {"Fe 3d": 93, "O 2p": 4, "P 3p": 1, "the rest": 2}}, "ground_state": {"method": "r²SCAN+U+rVV10", "program": "our DFT code", "energy_above_hull_meV_per_atom": 37, "magnetic_order": "antiferromagnetic"}, "run_times": {"this_property": ["Our DFT code, r²SCAN+U+rVV10 single point with density of states (64 atoms, 45 k-points, 330-point k-mesh for the density of states, spin-polarised): 8.7 min on 16 vCPUs (AMD EPYC)."]}}